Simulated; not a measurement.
{"formula": "InGaS3", "space_group": "C2/m", "property": "relaxed structure and formation energy", "method": {"name": "r²SCAN+rVV10", "program": "dft", "known_error": "On layered crystals in our tests, it missed measured formation enthalpies by 0.08 eV per atom and volumes by 1.9% on average. Its competing phases and elements may have used any of our builds. Put on one zero, their energies agreed within 0.13 meV per atom in nine of ten, but about one magnetic run in fifty ended in another state."}, "notes": ["The hull is built from a list of measured and predicted phases of these elements, in the same method. Most of those were relaxed by a learned potential and then loosely by DFT, which in a few left the potential's cell as it was.", "A label such as S1 counts that element's sites, in the structure's order.", "The formation energy is relative to fcc In, α-Ga and orthorhombic S₈.", "The gap in r²SCAN+rVV10 is typically 20 to 30% too narrow, by our tests."], "values": {"formation_energy_eV_per_atom": -0.706, "energy_above_hull_meV_per_atom": 97, "cohesive_energy_eV_per_atom": 3.69, "band_gap_eV": 1.67, "gap_is_direct": false, "least_direct_gap_eV": 1.73, "density_g_per_cm3": 4.03, "volume_Å3_per_atom": 23.14, "magnetic_order": "none", "dimensions_of_bonding": 2, "is_polar": false, "nearest_neighbours_Å": {"Ga–S": 2.22, "In–S": 2.5}, "neighbours": {"In": "5 S (2 at 2.50, 1 at 2.56 and 2 at 2.66 Å) [InS₅ square pyramid]", "Ga": "4 S (2 at 2.22, 1 at 2.30 and 1 at 2.45 Å) [GaS₄ tetrahedron, uneven bonds, angles 106 to 113°]", "S1": "2 Ga at 2.22 Å (112° apart)", "S2": "1 Ga at 2.45 Å and 3 In (1 at 2.56 and 2 at 2.66 Å)", "S3": "1 Ga at 2.30 Å and 2 In at 2.50 Å"}, "shortest_distances_of_other_pairs_Å": {"In–In": 3.67, "Ga–Ga": 3.67, "In–Ga": 3.88}, "lowest_mixture_of_other_formulas": [{"formula": "Ga2S3", "space_group": "Cc", "share_of_atoms": 0.5, "formation_energy_eV_per_atom": -0.816, "structure_is_from": "the Materials Project"}, {"formula": "In2S3", "space_group": "I4_1/amd", "share_of_atoms": 0.5, "formation_energy_eV_per_atom": -0.772, "structure_is_from": "the Materials Project"}], "energy_above_that_mixture_meV_per_atom": 89}, "measured": ["Measured on InGaS3 (P61): band gap 2.73 eV (imaging spectroscopic ellipsometry)."], "structure": {"cell": {"a": 12.713, "b": 3.675, "c": 9.932, "beta": 94.11}, "sites": [["In", "4i", 0.1536, 0, 0.3863], ["Ga", "4i", 0.4198, 0, 0.1947], ["S", "4i", 0.1445, 0, 0.906], ["S", "4i", 0.3552, 0, 0.421], ["S", "4i", 0.3988, 0, 0.7758]], "relaxed_in": "r²SCAN+rVV10", "before_relaxation": {"source": "a calculated one from the Alexandria database", "space_group": "C2/m", "cell": {"a": 13.071, "b": 3.71, "c": 10.633, "beta": 94.24}, "sites": [["In", "4i", 0.1543, 0, 0.3934], ["Ga", "4i", 0.4195, 0, 0.2119], ["S", "4i", 0.1428, 0, 0.8843], ["S", "4i", 0.3519, 0, 0.4243], ["S", "4i", 0.4017, 0, 0.7583]]}}, "notes_on_the_results": {"notes": ["DFT reaches this structure both by itself and after a learned potential has taken the relaxation's first steps. No distortion of lower symmetry was looked for, except any that an order of spins or orbitals brings, so the crystal may be unstable against one.", "Through its 5 S, In shares edges with 4 In, and corners with 5 Ga. Through its 4 S, Ga shares corners with 5 In and 2 Ga (Ga–S–Ga 112°).", "The strongest bonds, judged by their lengths, form layers, and the shortest contact between those is S–S at 3.65 Å.", "The crystal lies 97 meV per atom above another structure of this formula, one from the Materials Project in space group Cmc2_1. That structure has a formation energy of −0.803 eV per atom and 22.3 Å³ per atom, and is listed with 10 atoms in its primitive cell. On its own mesh of k-points, that structure's gap is 2.3 eV in r²SCAN+rVV10. The Materials Project or the COD lists a sample in that space group.", "No moments survive from a start with parallel spins.", "The band gap is indirect, from a point near k = (0.06, 0.28, 0.1) to Γ. The least direct gap lies at Γ. Here k is in the reciprocal axes of the conventional cell."]}, "run_times": {"relaxation_and_ground_state": ["The learned potential PET-MAD, first guess at the structure, which DFT may not use (10 atoms): 10 s on 4 vCPUs (Intel Xeon).", "r²SCAN+rVV10 single point, 2 runs (10 atoms, 40 k-points, spin-polarised): 11 to 22 s each on 4 vCPUs (Intel Xeon).", "r²SCAN+rVV10 relaxation, 2 runs (10 atoms): 10 s (40 k-points, 9 steps) and 11 s (160 k-points, 2 steps) on 16 vCPUs (Intel Xeon).", "r²SCAN+rVV10 relaxation, 2 runs (10 atoms, 24 k-points): 20 s (7 steps) and 30 s (6 steps) on 4 vCPUs (Intel Xeon).", "r²SCAN+rVV10 single point with band energies (10 atoms, 40 k-points, bands at 99 k-points): 10 s on 16 vCPUs (Intel Xeon).", "r²SCAN+rVV10 single point with band energies, 2 runs (10 atoms, 40 k-points): 17 s (bands at 15 k-points) and 20 s (bands at 14 k-points) on 4 vCPUs (Intel Xeon).", "Together these used 17 vCPU-minutes."]}}